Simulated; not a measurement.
{"formula": "C12H12IN3O", "space_group": "P-1", "property": "effective masses", "method": {"name": "r²SCAN+rVV10 without spin–orbit coupling or phonons, as the bare bands' conductivity masses, averaged over each edge's carriers at 300 K", "program": "The DFT code and BoltzTraP2 26.3.1"}, "notes": ["A carrier's mass is the harmonic mean over directions.", "The distance to the next band is the least at one k-point, among the states within 0.1 eV of the edge.", "Values are capped at 50 mₑ. A heavier mass is only rough, and the interpolation's noise can make it far too light.", "Coordinates of k are in the reciprocal axes of the conventional cell.", "The remaining notes are on the crystal's structure and ground state.", "In a crystal of molecules, the gap in r²SCAN+rVV10 was typically 35 to 45% narrower than by G₀W₀ in our tests."], "values": {"electron_mass_mₑ": 4.3, "electron_masses_by_direction_mₑ": {"at 26° from a": 2.2, "at 15° from [1−10]": 4.7, "at 3° from the normal to the ab plane": 35}, "electron_density_of_states_mass_mₑ": 5.2, "effective_density_of_conduction_states_at_300_K_per_cm3": 3e+20, "conduction_bottom_at": "near k = (−0.09, 0.38, 0.01)", "distance_to_the_next_conduction_band_eV": 0.02, "hole_mass_mₑ": 3.9, "hole_masses_by_direction_mₑ": {"along a": 1.4, "at 13° from b": 26, "normal to the ab plane": "over 50"}, "hole_density_of_states_mass_mₑ": 4.6, "effective_density_of_valence_states_at_300_K_per_cm3": 2.5e+20, "valence_top_at": "zone-boundary point k = (0.5, 0.5, 0.5)", "distance_to_the_next_valence_band_eV": 0.11}, "structure": {"cell": {"a": 4.066, "b": 10.539, "c": 14.598, "alpha": 72.59, "beta": 84.73, "gamma": 78.58}, "sites": [["C", "2i", 0.0026, 0.1389, 0.0832], ["C", "2i", 0.0426, 0.2413, 0.1251], ["C", "2i", 0.2235, 0.3247, 0.059], ["C", "2i", 0.2812, 0.8399, 0.3528], ["C", "2i", 0.2921, 0.8973, 0.4262], ["C", "2i", 0.3414, 0.303, 0.4872], ["C", "2i", 0.3527, 0.3601, 0.561], ["C", "2i", 0.4448, 0.6469, 0.2793], ["C", "2i", 0.4584, 0.3293, 0.8971], ["C", "2i", 0.4596, 0.2636, 0.819], ["C", "2i", 0.4592, 0.7102, 0.3582], ["C", "2i", 0.4827, 0.8264, 0.5062], ["H", "2i", 0.1279, 0.8958, 0.2914], ["H", "2i", 0.1493, 0.9974, 0.4211], ["H", "2i", 0.1927, 0.0244, 0.9175], ["H", "2i", 0.1914, 0.3585, 0.425], ["H", "2i", 0.1927, 0.6257, 0.2775], ["H", "2i", 0.2156, 0.4613, 0.5558], ["H", "2i", 0.2127, 0.2379, 0.8181], ["H", "2i", 0.3108, 0.4147, 0.0597], ["H", "2i", 0.3246, 0.9584, 0.8232], ["H", "2i", 0.3645, 0.833, 0.1613], ["H", "2i", 0.3868, 0.4511, 0.7059], ["H", "2i", 0.5027, 0.1269, 0.4378], ["O", "2i", 0.4076, 0.5748, 0.1098], ["N", "2i", 0.1461, 0.9701, 0.8744], ["N", "2i", 0.1495, 0.159, 0.9963], ["N", "2i", 0.2865, 0.2732, 0.9824], ["I", "2i", 0.144, 0.7455, 0.7414]], "relaxed_in": "r²SCAN+rVV10", "starting_structure": "a measured one from the Crystallography Open Database"}, "ground_state": {"method": "r²SCAN+rVV10", "program": "dft", "energy_above_hull_meV_per_atom": 248, "magnetic_order": "none"}, "notes_on_the_results": {"notes": ["Holes, whose edge lies at the zone-boundary point k = (0.5, 0.5, 0.5): 1.36 mₑ along a, 26.4 at 13° from b and 3600 normal to the ab plane, with a harmonic mean of 3.87. Their density-of-states mass, with all bands and valleys, is 4.64 mₑ. At the edge's own wavevector, the next band lies 0.19 eV lower. Among the states within 0.1 eV of the edge, that vertical distance falls to about 0.11 eV."], "on_the_method": {"known_error": "We have no test on crystals of molecules or on bands as narrow as its electrons' and holes', whose masses depend strongly on the functional, and whose real carriers often hop as small polarons."}}, "run_times": {"this_property": ["r²SCAN+rVV10 single point with band energies, 6 runs (58 atoms, 20 k-points): from 12 s (bands at 58 k-points) to 1.9 min (bands at 320 k-points) on 16 vCPUs, summing to 5.0 min.", "BoltzTraP2, band interpolation and Boltzmann transport (58 atoms, 4 bands, 369 irreducible k-points): 5 s on 4 vCPUs (Intel Xeon).", "Together these used 80 vCPU-minutes."]}}